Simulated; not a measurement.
{"formula": "V2RuIr", "space_group": "Amm2", "property": "orbital make-up of the electronic states", "method": {"name": "r²SCAN, with Löwdin's projections of the states", "program": "our DFT code", "known_error": "In our tests on 61 crystals, our DFT code and VASP agreed within 0.05 eV on a centre and 1 point on a share nine times in ten, but another choice of orbitals often changes a share by 10 to 60% of itself, and typically moves a centre by 0.1 eV, or by 0.3 for an early metal's d and 0.7 for a metal's p."}, "notes": ["Our DFT code projects the states on free atoms' orbitals, made orthogonal by Löwdin's method, and our own script averages over energy, so counts and shares are approximate.", "A shell's centre is the mean energy of the middle 80% of its filled states, over all its element's atoms, and its marks are the means around their 10% and 90% points. Its count includes its share of the bonds, so a formally empty shell has one too.", "Energies are from the Fermi level, and states are counted down to −12 eV, or −17 for V 3d. A shell may have gaps between its marks, so its centre is a mean and needn't be a level. Weight in a distant band can pull a mark far out, and the centre too.", "Densities of states are of both spins, and are converged to about 5%, except beside narrow peaks and in dips. Those at the Fermi level are averaged over about 0.1 eV, so beside a steep edge they take in its tail.", "The rest of the states lies in shells that aren't named, such as most elements' outer s, or in no orbital, as between the atoms. Most metals' empty p shells aren't projected on, so their neighbours' counts and shares take in part of that weight.", "These states are calculated without spin–orbit coupling, which would split Ir 5d.", "The remaining notes are on the crystal's structure and ground state.", "r²SCAN can give a metal moments that are too large, or that the real one lacks, and can choose the wrong order."], "structure": {"cell": {"a": 4.093, "b": 6.736, "c": 7.882}, "sites": [["V", "2a", 0, 0, 0], ["V", "2a", 0, 0, 0.4391], ["V", "2b", 0.5, 0, 0.1908], ["V", "2b", 0.5, 0, 0.7548], ["Ru", "4d", 0, 0.2221, 0.722], ["Ir", "4e", 0.5, 0.2189, 0.4732]], "relaxed_in": "r²SCAN", "starting_structure": "a calculated one from the Open Quantum Materials Database"}, "values": {"filled_shells": {"V 3d": {"electrons_per_atom": 3.8, "centre_eV": -2.33, "lower_mark_eV": -5.0, "upper_mark_eV": -0.4}, "Ru 4d": {"electrons_per_atom": 7.3, "centre_eV": -2.93, "lower_mark_eV": -5.1, "upper_mark_eV": -0.9}, "Ir 5d": {"electrons_per_atom": 7.9, "centre_eV": -3.73, "lower_mark_eV": -5.3, "upper_mark_eV": -1.4}}, "states_at_the_fermi_level_per_eV_per_atom": 0.58, "mean_states_per_eV_per_atom_in_ranges_from_the_fermi_level": {"−1.5 to 0 eV": 0.94, "−0.3 to 0 eV": 0.77, "0 to 0.3 eV": 0.51, "0 to 1.5 eV": 1.18}, "shares_at_the_fermi_level_percent": {"V 3d": 63, "Ru 4d": 16, "Ir 5d": 9, "the rest": 13}, "states_at_the_fermi_level_per_eV_per_atom_of_its_element": {"V 3d": 0.73, "Ru 4d": 0.38, "Ir 5d": 0.2}}, "ground_state": {"method": "r²SCAN", "program": "our DFT code", "energy_above_hull_meV_per_atom": 18, "magnetic_order": "antiferromagnetic"}, "notes_on_the_results": {"notes": ["Within 1.5 eV of the Fermi level the density of states, per eV and atom and averaged over about 0.1 eV, is highest (1.89) at +1.10 eV. Within 1.5 eV of the Fermi level it is lowest (0.38) at +0.35 eV."]}, "run_times": {"this_property": ["Our DFT code, r²SCAN single point with density of states (16 atoms, 245 k-points, 1,352-point k-mesh for the density of states, spin-polarised): 3.5 min on 16 vCPUs (AMD EPYC)."]}}